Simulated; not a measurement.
{"formula": "MgH2", "space_group": "P4_2/mnm", "property": "spin–orbit splittings at the band edges", "method": {"name": "r²SCAN with spin–orbit coupling", "program": "dft", "known_error": "In our tests on 11 semiconductors with no atom heavier than tellurium, r²SCAN's split-off energies were typically 5% under the measured ones (in Carrier and Wei, arXiv:cond-mat/0403409), while its gaps are usually too narrow, and its spin splittings have had only one test against measurement (Sakano et al., arXiv:1205.3005)."}, "notes": ["The bands, and so the gap, were made self-consistent with spin–orbit coupling, with no atom moved.", "The crystal has an inversion, which with time reversal keeps every level twofold, so no band's spins are split.", "Coordinates of k are in the reciprocal axes of the conventional cell.", "The remaining notes are on the crystal's structure and ground state.", "The gap in r²SCAN is typically 20 to 30% too narrow, by our tests."], "structure": {"cell": {"a": 4.485, "c": 2.996}, "sites": [["Mg", "2a", 0, 0, 0], ["H", "4f", 0.3047, 0.3047, 0]], "relaxed_in": "r²SCAN", "starting_structure": "a measured one from the Crystallography Open Database"}, "values": {"r²SCAN_gap_without_the_coupling_eV": 4.38, "r²SCAN_gap_with_the_coupling_eV": 4.38, "valence_top_at": "near k = (0.16, 0.16, 0.06)", "conduction_bottom_at": "near k = (0.4, 0.4, 0.5)", "valence_spin_splitting_meV": 0, "valence_spin_splitting_coefficient_α_eV_Å": 0, "conduction_spin_splitting_meV": 0, "conduction_spin_splitting_coefficient_α_eV_Å": 0}, "ground_state": {"method": "r²SCAN", "program": "dft", "energy_above_hull_meV_per_atom": 0, "magnetic_order": "none"}, "notes_on_the_results": {"notes": ["Without the coupling, neither edge is a threefold level that lies clear of the other bands, so no split-off energy is given."]}, "run_times": {"this_property": ["r²SCAN+SOC single point with band energies (6 atoms, 144 k-points, with a search for the band edges over many further k-points): 4 s on 16 vCPUs (AMD EPYC)."]}}